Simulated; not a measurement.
{"formula": "PbNi(SeO4)2", "space_group": "R-3", "property": "effective masses", "method": {"name": "r²SCAN+U without spin–orbit coupling or phonons, as the bare bands' conductivity masses, averaged over each edge's carriers at 300 K", "program": "The DFT code and BoltzTraP2 26.3.1"}, "notes": ["A carrier's mass is the harmonic mean over directions.", "The distance to the next band is the least at one k-point, among the states within 0.1 eV of the edge.", "A density-of-states mass is that of one band with both spins which would hold as many carriers.", "Spin–orbit coupling on its heavy atoms can change the masses markedly.", "The moments are held in their order, which a real crystal may have lost at 300 K. Another order, even of nearly the same energy, can halve or double a heavy mass.", "These masses can depend strongly on the U, and with the same U two codes differed by a quarter in one of our tests. Real carriers in such a crystal may hop as small polarons, which are left out.", "Coordinates of k are in the reciprocal axes of the conventional cell.", "The remaining notes are on the crystal's structure and ground state.", "In our tests on oxides of divalent Mn or Ni, the gap in r²SCAN with a U was mostly too narrow, by up to 1.8 eV.", "With spin–orbit coupling a gap in r²SCAN+U is usually too narrow, so it needn't be nearer the real one than the gap without.", "r²SCAN+U can choose the wrong magnetic order, or give one to a crystal that really has none."], "caution": "Some of these results are doubtful; see the notes after them.", "structure": {"cell": {"a": 4.939, "c": 21.815}, "sites": [["Pb", "3a", 0, 0, 0], ["Ni", "3b", 0, 0, 0.5], ["Se", "6c", 0, 0, 0.2437], ["O", "6c", 0, 0, 0.3196], ["O", "18f", 0.0095, 0.3482, 0.8897]], "relaxed_in": "r²SCAN+U (U = 2.4 eV on Ni)", "starting_structure": "a calculated one from the Alexandria database"}, "values": {"electron_mass_mₑ": 0.69, "electron_masses_by_direction_mₑ": {"in the ab plane": 0.59, "along c": 1.1}, "electron_density_of_states_mass_mₑ": 0.48, "effective_density_of_conduction_states_at_300_K_per_cm3": 8.2e+18, "conduction_bottom_at": "zone-boundary point k = (0, 0, 1.5)", "distance_to_the_next_conduction_band_of_its_spin_eV": 0.72, "distance_to_the_conduction_bottom_of_the_other_spin_eV": 0.06, "hole_mass_mₑ": 6.1, "hole_masses_by_direction_mₑ": {"in the ab plane": 4.9, "along c": 12}, "hole_density_of_states_mass_mₑ": 9.0, "effective_density_of_valence_states_at_300_K_per_cm3": 6.7e+20, "valence_top_at": "zone-boundary point k = (0, 0.5, 1)", "distance_to_the_next_valence_band_of_its_spin_eV": 0.01, "distance_to_the_valence_top_of_the_other_spin_eV": 0.19}, "ground_state": {"method": "r²SCAN+U", "program": "dft", "energy_above_hull_meV_per_atom": 37, "magnetic_order": "ferromagnetic", "kind_of_order_is_decided_in_this_method": false}, "notes_on_the_results": {"notes": ["The remaining notes are on the crystal's structure and ground state.", "The magnetic order is undecided, since the lowest states are too close to rank with confidence."], "on_the_method": {"known_error": "We have no test on magnets or on bands as narrow as its holes', whose masses depend strongly on the functional and the U, and whose real carriers often hop as small polarons."}}, "run_times": {"this_property": ["r²SCAN+U single point with band energies, 5 runs (12 atoms, 256 k-points, spin-polarised): from 10 s (bands at 273 k-points) to 30 s (bands at 320 k-points) on 16 vCPUs, summing to 94 s.", "BoltzTraP2, band interpolation and Boltzmann transport (12 atoms, 8 bands, 603 irreducible k-points): 10 s on 4 vCPUs (Intel Xeon).", "Together these used 26 vCPU-minutes."]}}